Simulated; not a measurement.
{"title": "SiHCl₃(g) → SiHCl₂* + Cl*, at the two atoms of one dimer (bare Si and bare Si) on otherwise H-covered Si₀.₇₅Ge₀.₂₅(001)-2×1, strained to the lattice of Si (−1.0%)", "sort": "dissociative adsorption", "process": "epitaxy on Si₀.₇₅Ge₀.₂₅ from the vapour, or its doping, pretreatment or contamination", "equation": "SiHCl₃(g) → SiHCl₂* + Cl*", "surface": "H-covered Si₀.₇₅Ge₀.₂₅(001)-2×1, strained to the lattice of Si (−1.0%): rows of dimers, eight to a cell. Each dangling bond bears H, except at the reacting site. The site is the two atoms of one dimer (Si and Si), which are bare. What it costs to uncover a site isn't counted. In the equation, * marks a group on the surface.", "molecules": ["trichlorosilane"], "series": [{"series": "dissociative adsorption, as the crystal changes (reaction: SiHCl₃(g) → SiHCl₂* + Cl*; face: (001)-2×1; cover of the other sites: H; strain: that of growth on Si; at the two atoms of one dimer (bare Si and bare Si))", "what_changes": "the crystal", "here": "Si₀.₇₅Ge₀.₂₅"}, {"series": "dissociative adsorption, as the reaction changes (crystal: Si₀.₇₅Ge₀.₂₅; face: (001)-2×1; cover of the other sites: H; strain: that of growth on Si; at the two atoms of one dimer (bare Si and bare Si))", "what_changes": "the reaction", "here": "SiHCl₃(g) → SiHCl₂* + Cl*"}, {"series": "dissociative adsorption, as the site's atoms change (reaction: SiHCl₃(g) → SiHCl₂* + Cl*; crystal: Si₀.₇₅Ge₀.₂₅; face: (001)-2×1; cover of the other sites: H; site: the two atoms of one dimer; strain: that of growth on Si)", "what_changes": "the site's atoms", "here": "at the two atoms of one dimer (bare Si and bare Si)"}, {"series": "dissociative adsorption, as the strain changes (reaction: SiHCl₃(g) → SiHCl₂* + Cl*; crystal: Si₀.₇₅Ge₀.₂₅; face: (001)-2×1; cover of the other sites: H; at the two atoms of one dimer (bare Si and bare Si))", "what_changes": "the strain", "here": "that of growth on Si"}], "method": {"slab": "The slab has 7 atomic layers, and was built, before its strain, at the weighted mean of the r²SCAN+rVV10 lattice constants of Si and Ge. Its atoms are in one fixed random arrangement, apart from the site's, and other arrangements would give other values. Its lowest two layers are held, as is the underside's ending of H. The top's reconstruction and cover were chosen, and weren't tested against others. For this record DFT relaxed all but the 64 held atoms of the slab's 158 (Ge₂₇Si₈₅H₄₆), in a periodic cell of 15.37 by 15.37 Å at 90° (2.36 nm²) that is 27.5 Å high.", "dft": "Plane-wave PAW DFT in our DFT code, with a cutoff of 510 eV (around which the plane waves fade out), the single k-point (0.25, 0.25), Gaussian smearing of 0.02 eV and a dipole correction. Each gas is one molecule in a box, at the same cutoff. Structures were converged on r²SCAN+rVV10's own forces, to 0.03 eV/Å unless a doubt says otherwise, by our optimiser, in which a learned potential only chooses the next point. Each energy is then a single point with a search for lower electronic states, magnetic ones included. The values in HSE06-D3(BJ), rev-vdW-DF2, RPBE and ωB97M-V are such single points on r²SCAN+rVV10's structures, and not those methods' own minima or saddles. RPBE has no dispersion term, so can put a state that dispersion binds, as it does a large adsorbed molecule, far too high.", "search": "Paths were searched with the potential PET-MAD (PET-MAD-S 1.6, learned from r²SCAN without spin), with D3(BJ) added. From 2 choices of reacting atoms it relaxed 112 poses with the bonds half made, tried to climb from 16 of them to saddles, and drove the bonds from 10 other starts, and found 9 paths, repeats included. One of the lowest paths was then tried in DFT. Each saddle has a negative curvature in DFT, and was followed down on both sides. A lower path, or another reaction altogether, may exist. Any barrier between the gas and the path's start wasn't searched for in DFT. For the adsorbed gas, DFT also began from a like step's form, with this step's elements put in and relaxed on a learned potential.", "zero_point_terms": "They are harmonic, from the vibrations of 11 atoms at and around the reacting bonds, with all the others held. Each is for r²SCAN+rVV10's own states, and needn't suit a method whose value is between others.", "warnings": "The optimiser's points go through the program's interface for dynamics, which can warn of a trajectory's energy whenever the search jumps to an unrelated structure. A real change of electronic state at a given structure shows against its single point, and is then listed as a doubt."}, "known_errors": ["This sort of step missed our check against measurements. Against 3 measured activation energies of hydrides' and HCl's sticking on Si(001) and Ge(001), with zero-point terms added and the lowest of our mechanisms for each, r²SCAN+rVV10 was off by 0.33 eV on average (98% of their mean size), and too low in each. On the same structures the error was 0.26 eV (77%) in HSE06-D3(BJ), 0.21 eV (62%) in rev-vdW-DF2, 0.19 eV (57%) in RPBE. An apparent activation energy of sticking is only a rough measure of the saddle's energy from the gas.", "In 94 random steps of this kind, a second search with two to four times the tries found a path more than 0.1 eV lower, or one with no barrier, in 6, where barriers averaged 1.0 eV. Six slower ones hadn't ended, and neither search can find a mechanism that wasn't among its routes.", "On our structures, mostly of non-metals, VASP's single points repeated 133 of r²SCAN+rVV10's barriers to 0.008 eV on average (1% of their mean size), and 159 reaction energies to 0.012 eV (1%). A finer k-mesh moved such values by under 0.01 eV on average (under 1%), and by 0.17 eV at most.", "Energies are electronic ones, extrapolated to no smearing, with no zero-point, thermal or entropy terms and no spin–orbit coupling. They hold for this slab and coverage, and the slab's size wasn't varied for this case."], "reacting_bonds": {"site_and_mechanism": "SiHCl₂ goes to a surface Si atom and Cl to the other", "bonds_to_form": ["Si159–Si11", "Cl160–Si12"], "bonds_to_break": ["Si159–Cl160"]}, "outcome": "One saddle was found on the path.", "values": [{"quantity": "barrier", "definition": "The energy of the saddle less that of the adsorbed complex. The path itself starts 0.04 eV above the latter, and no barrier between those two was calculated. In RPBE, another of the path's saddles or minima gives a larger value, which is the one given.", "eV": {"r²SCAN+rVV10": 0.23, "HSE06-D3(BJ)": 0.21, "rev-vdW-DF2": 0.24, "RPBE": 0.3, "ωB97M-V": 0.24}, "agreement": "The slab's 4 methods with dispersion span 0.03 eV, or 13% of r²SCAN+rVV10's value.", "zero_point_term_to_add_eV": {"r²SCAN+rVV10": -0.01}}, {"quantity": "saddle's energy from the gas", "definition": "The energy of the saddle less that of the reactants apart. It's negative where the saddle lies below the gas's level.", "eV": {"r²SCAN+rVV10": -0.15, "HSE06-D3(BJ)": -0.35, "rev-vdW-DF2": -0.14, "RPBE": 0.47, "ωB97M-V": -0.25}, "agreement": "The slab's 4 methods with dispersion agree on the sign, and span 0.21 eV, or 140% of r²SCAN+rVV10's value. RPBE, without dispersion, has the opposite sign to r²SCAN+rVV10.", "zero_point_term_to_add_eV": {"r²SCAN+rVV10": 0.0}}, {"quantity": "reverse barrier", "definition": "The energy of the saddle less that of the path's end.", "eV": {"r²SCAN+rVV10": 2.25, "HSE06-D3(BJ)": 2.27, "rev-vdW-DF2": 2.08, "RPBE": 1.95, "ωB97M-V": 2.3}, "agreement": "The slab's 4 methods with dispersion span 0.22 eV, or 10% of r²SCAN+rVV10's value.", "zero_point_term_to_add_eV": {"r²SCAN+rVV10": -0.03}}, {"quantity": "largest rise", "definition": "Each method's own largest rise from one state to a later one, between the reactants and the products, among the states that it calculated. In r²SCAN+rVV10 it's from the adsorbed complex to the saddle.", "eV": {"r²SCAN+rVV10": 0.23, "HSE06-D3(BJ)": 0.21, "rev-vdW-DF2": 0.24, "RPBE": 0.47, "ωB97M-V": 0.24}, "agreement": "The slab's 4 methods with dispersion span 0.03 eV, or 13% of r²SCAN+rVV10's value.", "zero_point_term_to_add_eV": {"r²SCAN+rVV10": -0.01}}, {"quantity": "adsorption energy", "definition": "The energy of the adsorbed complex less that of the reactants apart. It's negative where the gas binds, before it reacts. Only places near the reacting sites were searched.", "eV": {"r²SCAN+rVV10": -0.38, "HSE06-D3(BJ)": -0.56, "rev-vdW-DF2": -0.38, "RPBE": 0.3, "ωB97M-V": -0.48}, "agreement": "The slab's 4 methods with dispersion agree on the sign, and span 0.18 eV, or 47% of r²SCAN+rVV10's value. RPBE, without dispersion, has the opposite sign to r²SCAN+rVV10.", "zero_point_term_to_add_eV": {"r²SCAN+rVV10": 0.01}}, {"quantity": "reaction energy", "definition": "The energy of the path's end less that of the reactants apart. It's negative where the step releases energy. The product is the minimum in which this path ends, and may not be the lowest.", "eV": {"r²SCAN+rVV10": -2.39, "HSE06-D3(BJ)": -2.61, "rev-vdW-DF2": -2.22, "RPBE": -1.48, "ωB97M-V": -2.54}, "agreement": "The slab's 4 methods with dispersion agree on the sign, and span 0.39 eV, or 16% of r²SCAN+rVV10's value. RPBE, without dispersion, has the same sign as r²SCAN+rVV10.", "zero_point_term_to_add_eV": {"r²SCAN+rVV10": 0.02}}, {"quantity": "reaction energy to the lowest product found", "definition": "The same equation's energy, to the lowest product of a separate search over sites and conformers, which a learned potential proposed and DFT relaxed. No path to that product was calculated. This case's series take this value. Its route or site, before it relaxed: SiHCl₂ goes to a surface Si atom and Cl to the other. In it Si11 is bonded to Si159, Si27, Ge23 and Si12; Si12 is bonded to Cl160, Si24, Si28 and Si11; Si159 is bonded to H163, Cl162, Cl161 and Si11; Cl160 is bonded to Si12.", "eV": {"r²SCAN+rVV10": -2.45, "HSE06-D3(BJ)": -2.67, "rev-vdW-DF2": -2.27, "RPBE": -1.54, "ωB97M-V": -2.6}, "agreement": "The slab's 4 methods with dispersion agree on the sign, and span 0.40 eV, or 16% of r²SCAN+rVV10's value. RPBE, without dispersion, has the same sign as r²SCAN+rVV10."}], "rate_constants": {"about": "log₁₀ of rates in s⁻¹ over one saddle at one site, by harmonic transition-state theory. Each takes its method's energies, and r²SCAN+rVV10's quantum vibrations of the atoms that the zero-point terms cover, with those under 50 cm⁻¹ raised to that. The spread is that of the methods with dispersion. It isn't the whole error, since tunnelling, other paths, anharmonic motion and the other atoms' entropy are left out. None is given where a barrier is too low for the theory, or from a molecule that the method binds by under 3kT. They haven't been checked against measurements, and aren't rates of growth or etching.", "tables": [{"of": "From the gas over the saddle. It's for a free site and an ideal gas at 1 Torr, and holds while adsorbed molecules mostly desorb again. None is given where they would mostly fill the site.", "rates": [{"celsius": 400, "log10_per_second": {"r²SCAN+rVV10": 1.6, "HSE06-D3(BJ)": 3.1, "rev-vdW-DF2": 1.6, "RPBE": -3.0, "ωB97M-V": 2.4}, "spread_in_decades": 1.5}, {"celsius": 600, "log10_per_second": {"r²SCAN+rVV10": 1.6, "HSE06-D3(BJ)": 2.8, "rev-vdW-DF2": 1.6, "RPBE": -2.0, "ωB97M-V": 2.2}, "spread_in_decades": 1.2}, {"celsius": 800, "log10_per_second": {"r²SCAN+rVV10": 1.6, "HSE06-D3(BJ)": 2.6, "rev-vdW-DF2": 1.6, "RPBE": -1.3, "ωB97M-V": 2.1}, "spread_in_decades": 1.0}, {"celsius": 1000, "log10_per_second": {"r²SCAN+rVV10": 1.7, "HSE06-D3(BJ)": 2.4, "rev-vdW-DF2": 1.6, "RPBE": -0.8, "ωB97M-V": 2.0}, "spread_in_decades": 0.8}]}, {"of": "From the adsorbed complex over the saddle. The molecule can desorb instead, so this doesn't rank gases by how readily they react. In RPBE another saddle or minimum gives a larger rise, so there the step is probably slower.", "rates": [{"celsius": 400, "log10_per_second": {"r²SCAN+rVV10": 10.1, "HSE06-D3(BJ)": 10.3, "rev-vdW-DF2": 10.0, "RPBE": null, "ωB97M-V": 10.1}, "spread_in_decades": 0.3}, {"celsius": 600, "log10_per_second": {"r²SCAN+rVV10": 10.5, "HSE06-D3(BJ)": 10.6, "rev-vdW-DF2": 10.4, "RPBE": null, "ωB97M-V": 10.5}, "spread_in_decades": 0.2}, {"celsius": 800, "log10_per_second": {"r²SCAN+rVV10": 10.7, "HSE06-D3(BJ)": 10.8, "rev-vdW-DF2": 10.7, "RPBE": null, "ωB97M-V": 10.7}, "spread_in_decades": 0.1}, {"celsius": 1000, "log10_per_second": {"r²SCAN+rVV10": 10.9, "HSE06-D3(BJ)": 11.0, "rev-vdW-DF2": 10.9, "RPBE": null, "ωB97M-V": 10.9}, "spread_in_decades": 0.1}]}, {"of": "Backwards from the path's end over the saddle.", "rates": [{"celsius": 400, "log10_per_second": {"r²SCAN+rVV10": -4.1, "HSE06-D3(BJ)": -4.2, "rev-vdW-DF2": -2.8, "RPBE": -1.9, "ωB97M-V": -4.4}, "spread_in_decades": 1.6}, {"celsius": 600, "log10_per_second": {"r²SCAN+rVV10": -0.2, "HSE06-D3(BJ)": -0.3, "rev-vdW-DF2": 0.7, "RPBE": 1.5, "ωB97M-V": -0.5}, "spread_in_decades": 1.2}, {"celsius": 800, "log10_per_second": {"r²SCAN+rVV10": 2.2, "HSE06-D3(BJ)": 2.1, "rev-vdW-DF2": 3.0, "RPBE": 3.6, "ωB97M-V": 2.0}, "spread_in_decades": 1.0}, {"celsius": 1000, "log10_per_second": {"r²SCAN+rVV10": 3.9, "HSE06-D3(BJ)": 3.8, "rev-vdW-DF2": 4.5, "RPBE": 5.0, "ωB97M-V": 3.7}, "spread_in_decades": 0.8}]}]}, "notes": ["HSE06-D3(BJ)'s values are less sure, since the program warned of the path's start and the adsorbed complex (dispersion reference change)."], "states": {"about": "All of these are r²SCAN+rVV10's, unless a key names another method. An atom's number is its place in the cell, and a bonded neighbour is any atom within about 1.3 times the sum of the covalent radii, which at a saddle can be a mere contact. Energies count from the surface before the step, with any arriving gas far away. An imaginary wavenumber is from DFT's curvature along a direction that the optimiser's model gave, so its size is a lower limit. Stiff vibrations are the harmonic ones above 1300 cm⁻¹, of the atoms around the reacting bonds alone. Bader's charges are left out where their basins were doubtful, and on a slab with covalent bonds between like atoms, where their signs can mislead. Löwdin's are on another scale, and are too positive by the electrons that their orbitals miss, as their mean shows. A slab's gap and edges are those of the whole thin slab at its k-points, surface states and underside included, so they aren't the material's own. Those points omit Γ, so they can overstate even the slab's gap, and serve only to compare states. Where a molecule has no bound empty level, its LUMO is a state of its box. The dipole is the whole cell's, and is positive where its positive end is on top.", "in_order": [{"state": "the surface before the step", "is": "a minimum", "bonded_neighbours_Å": {"Si11": "Si12 2.30, Si27 2.32, Ge23 2.35", "Si12": "Si11 2.30, Si24 2.38, Si28 2.38"}, "loewdin_charges_e": {"Si11": 0.24, "Si12": -0.14, "mean of all atoms": 0.04}, "gap_eV": {"r²SCAN+rVV10": 1.26, "HSE06-D3(BJ)": 1.65}, "band_edges_from_the_vacuum_eV": {"r²SCAN+rVV10": {"highest_filled": -5.14, "lowest_empty": -3.89}, "HSE06-D3(BJ)": {"highest_filled": -5.33, "lowest_empty": -3.68}}, "dipole_e_Å": 0.17}, {"state": "the arriving gas", "is": "a molecule of SiHCl₃", "lengths_Å": {"Si159–Cl160": 2.03}, "stiff_vibrations_per_cm": [2303], "bonded_neighbours_Å": {"Si159": "H163 1.47, Cl162 2.03, Cl160 2.03, Cl161 2.03", "Cl160": "Si159 2.03"}, "loewdin_charges_e": {"Si159": 1.09, "Cl160": -0.22, "mean of all atoms": 0.07}, "homo_lumo_gap_eV": {"r²SCAN+rVV10": 7.45, "HSE06-D3(BJ)": 8.21}}, {"state": "the adsorbed complex", "is": "a minimum off the path, the lowest that was found with the gas whole, which may lie at another site", "energy_eV": -0.38, "lengths_Å": {"Si159–Cl160": 2.04, "Cl160–Si12": 3.63, "Si159–H153": 3.06}, "stiff_vibrations_per_cm": [2279], "bonded_neighbours_Å": {"Si12": "Si11 2.30, Si28 2.33, Si24 2.33", "H153": "Si9 1.49", "Si159": "H163 1.47, Cl161 2.03, Cl162 2.03, Cl160 2.04", "Cl160": "Si159 2.04"}, "loewdin_charges_e": {"Si12": 0.21, "H153": -0.06, "Si159": 1.06, "Cl160": -0.21, "mean of all atoms": 0.04}, "gap_eV": {"r²SCAN+rVV10": 1.2, "HSE06-D3(BJ)": 1.59}, "dipole_e_Å": 0.12}, {"state": "the path's start", "is": "a minimum", "energy_eV": -0.34, "lengths_Å": {"Si159–Si11": 3.99, "Cl160–Si12": 3.07, "Si159–Cl160": 2.06}, "stiff_vibrations_per_cm": [2311], "bonded_neighbours_Å": {"Si11": "Si12 2.32, Si27 2.37, Ge23 2.42", "Si12": "Si11 2.32, Si28 2.33, Si24 2.33", "Si159": "H163 1.46, Cl162 2.02, Cl161 2.03, Cl160 2.06", "Cl160": "Si159 2.06"}, "loewdin_charges_e": {"Si11": -0.16, "Si12": 0.23, "Si159": 1.07, "Cl160": -0.19, "mean of all atoms": 0.04}, "gap_eV": {"r²SCAN+rVV10": 1.33, "HSE06-D3(BJ)": 1.73}, "dipole_e_Å": 0.27}, {"state": "the saddle", "is": "a saddle", "energy_eV": -0.15, "lengths_Å": {"Si159–Si11": 3.08, "Cl160–Si12": 2.4, "Si159–Cl160": 2.17}, "angles_deg": {"Cl160–Si159–Si11": 82, "Si159–Cl160–Si12": 103}, "imaginary_wavenumber_per_cm": 100, "stiff_vibrations_per_cm": [2311], "bonded_neighbours_Å": {"Si11": "Si12 2.35, Si27 2.37, Ge23 2.42", "Si12": "Si28 2.33, Si24 2.33, Si11 2.35, Cl160 2.40", "Si159": "H163 1.46, Cl162 2.03, Cl161 2.07, Cl160 2.17", "Cl160": "Si159 2.17, Si12 2.40"}, "loewdin_charges_e": {"Si11": -0.19, "Si12": 0.27, "Si159": 0.99, "Cl160": -0.08, "mean of all atoms": 0.04}, "gap_eV": {"r²SCAN+rVV10": 1.74, "HSE06-D3(BJ)": 2.17}, "dipole_e_Å": 0.16}, {"state": "the path's end", "is": "a minimum", "energy_eV": -2.39, "lengths_Å": {"Si159–Si11": 2.34, "Cl160–Si12": 2.08, "Si159–Cl160": 4.41}, "stiff_vibrations_per_cm": [2214], "bonded_neighbours_Å": {"Si11": "Si159 2.34, Si27 2.34, Si12 2.42, Ge23 2.39", "Si12": "Cl160 2.08, Si24 2.35, Si28 2.35, Si11 2.42", "Si159": "H163 1.48, Cl161 2.05, Cl162 2.06, Si11 2.34", "Cl160": "Si12 2.08"}, "loewdin_charges_e": {"Si11": -0.02, "Si12": 0.38, "Si159": 0.8, "Cl160": -0.24, "mean of all atoms": 0.04}, "gap_eV": {"r²SCAN+rVV10": 1.96, "HSE06-D3(BJ)": 2.41}, "dipole_e_Å": -0.06}]}, "structures": {"about": "Positions in Å of the reacting groups and the atoms that hold them, with the vacuum along +z. The slab is periodic in its plane, so two bonded atoms may be printed a cell apart. The minima and saddles are r²SCAN+rVV10's.", "the path's start": "Si11 8.28 7.74 15.43; Si12 10.50 7.70 14.73; Ge23 7.81 5.85 13.99; Si24 11.42 5.72 13.92; Si27 7.86 9.56 13.97; Si28 11.43 9.66 13.89; Si159 10.63 7.71 18.66; Cl160 12.17 7.73 17.30; Cl161 11.42 7.32 20.49; Cl162 9.74 9.53 18.67; H163 9.68 6.65 18.29", "the saddle": "Si11 8.33 7.74 15.41; Si12 10.62 7.70 14.85; Ge23 7.80 5.86 13.99; Si24 11.42 5.72 13.90; Si27 7.84 9.56 13.97; Si28 11.44 9.66 13.89; Si159 9.52 7.52 18.24; Cl160 11.37 7.65 17.13; Cl161 10.42 7.16 20.06; Cl162 8.66 9.34 18.51; H163 8.76 6.29 18.01", "the path's end": "Si11 8.45 7.75 15.17; Si12 10.86 7.70 15.11; Ge23 7.80 5.80 13.95; Si24 11.42 5.75 13.91; Si27 7.84 9.63 13.92; Si28 11.44 9.62 13.89; Si159 7.34 7.71 17.24; Cl160 11.75 7.71 16.99; Cl161 8.58 7.91 18.86; Cl162 5.98 9.27 17.27; H163 6.55 6.48 17.43"}, "run_times": ["relaxations with the learned potential PET-MAD and D3(BJ) (158 atoms): 23 s on 8 vCPUs (AMD EPYC).", "r²SCAN+rVV10 relaxation in our DFT code, with the learned potential PET-MAD choosing the steps, 10 runs (158 to 163 atoms): 45 to 369 s each on 16 vCPUs (AMD EPYC, AMD EPYC 9755, Intel Xeon).", "r²SCAN+rVV10 single point in our DFT code, with a search for lower electronic states, 13 runs (158 to 163 atoms): 117 to 564 s each on 16 vCPUs (AMD EPYC, AMD EPYC 9755, Intel Xeon 6975P-C).", "search for the step's paths with the learned potential PET-MAD and D3(BJ) (163 atoms): 4,066 s on 16 vCPUs (AMD EPYC).", "r²SCAN+rVV10 relaxation of a molecule in our DFT code, with the learned potential PET-MAD choosing the steps (5 atoms): 15 s on 8 vCPUs (AMD EPYC).", "r²SCAN+rVV10 single point of a molecule in our DFT code, with a search for lower electronic states (5 atoms): 18 s on 8 vCPUs (AMD EPYC).", "r²SCAN+rVV10 search for saddles and their ends in our DFT code, with the learned potential PET-MAD choosing the steps (163 atoms): 484 s on 16 vCPUs (AMD EPYC).", "search for the lowest product with the learned potential PET-MAD and D3(BJ) (163 atoms): 232 s on 16 vCPUs (Intel Xeon).", "rev-vdW-DF2 single point in our DFT code, with a search for lower electronic states, 2 runs (158 to 163 atoms): 80 to 131 s each on 16 vCPUs (AMD EPYC, Intel Xeon).", "RPBE single point in our DFT code, with a search for lower electronic states, 2 runs (158 to 163 atoms): 82 to 168 s each on 16 vCPUs (AMD EPYC, AMD EPYC 9755).", "HSE06-D3(BJ) single point in our DFT code, with a search for lower electronic states (163 atoms): 28 s on one H100.", "ωB97M-V single point in our DFT code, with a search for lower electronic states (163 atoms): 90 s on one H100.", "rev-vdW-DF2 single point of a molecule in our DFT code, with a search for lower electronic states (5 atoms): 12 s on 8 vCPUs (AMD EPYC).", "RPBE single point of a molecule in our DFT code, with a search for lower electronic states (5 atoms): 7 s on 8 vCPUs (AMD EPYC).", "HSE06-D3(BJ) single point of a molecule in our DFT code, with a search for lower electronic states (5 atoms): 16 s on 8 vCPUs (AMD EPYC).", "ωB97M-V single point of a molecule in our DFT code, with a search for lower electronic states (5 atoms): 86 s on 8 vCPUs (AMD EPYC).", "HSE06-D3(BJ) single point in our DFT code, with a search for lower electronic states (158 atoms): 66 s on one H200.", "ωB97M-V single point in our DFT code, with a search for lower electronic states (158 atoms): 161 s on one H200.", "rev-vdW-DF2 single points on 4 structures in our DFT code, with a search for lower electronic states (163 atoms): 1,111 s on 16 vCPUs (AMD EPYC 9755).", "RPBE single points on 4 structures in our DFT code, with a search for lower electronic states (163 atoms): 776 s on 16 vCPUs (AMD EPYC 9755).", "HSE06-D3(BJ) single points on 4 structures in our DFT code, with a search for lower electronic states (163 atoms): 108 s on one H100.", "ωB97M-V single points on 4 structures in our DFT code, with a search for lower electronic states (163 atoms): 373 s on one H100.", "r²SCAN+rVV10 force constants by finite differences in our DFT code, 5 runs (158 to 163 atoms): 421 to 2,329 s each on 16 vCPUs (AMD EPYC, AMD EPYC 9755).", "r²SCAN+rVV10 force constants by finite differences in our DFT code (5 atoms): 65 s on 8 vCPUs (AMD EPYC).", "search for paths from the adsorbed complex with the learned potential PET-MAD and D3(BJ) (163 atoms): 2,942 s on 8 vCPUs (AMD EPYC 9755).", "r²SCAN+rVV10 search for a saddle in our DFT code, with the learned potential PET-MAD choosing the steps (163 atoms): 555 s on 16 vCPUs (AMD EPYC 9755)."]}